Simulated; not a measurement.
{"formula": "NaRaIrH6", "space_group": "F-43m", "property": "refractive index and optical absorption", "method": {"name": "r²SCAN with spin–orbit coupling, by independent particles, with the shift that would give HSE06's gap without the coupling, and without excitons, local fields or phonons", "program": "dft", "known_error": "In our tests it missed 15 measured gaps of compounds of Tl, Pb or Bi by 0.4 eV on average, mostly too low, and eight refractive indices were 4% too high."}, "notes": ["Each transition is smeared by 0.1 eV, which limits how well an onset is placed.", "If this gap lies between the filled and the empty d levels of Ir, excitations within that shell can absorb light far below it.", "The onsets share the error of HSE06's gap. In our tests on nine compounds of Pd, Pt or Ir without moments, none an oxide, fluoride or chloride, HSE06 missed the measured gap by 0.3 eV on average, either way.", "The remaining notes are on the crystal's structure and ground state.", "Nearly all the compounds of Ra from which the hull is built are copies of like elements' compounds, so a missing competing phase is likelier than usual.", "The gap in r²SCAN is typically 20 to 30% too narrow, by our tests.", "With spin–orbit coupling a gap in r²SCAN is usually too narrow, so it needn't be nearer the real one than the gap without."], "structure": {"cell": {"a": 7.977}, "sites": [["Na", "4a", 0, 0, 0], ["Ra", "4b", 0.5, 0.5, 0.5], ["Ir", "4c", 0.25, 0.25, 0.25], ["H", "24g", 0.0401, 0.25, 0.25]], "relaxed_in": "r²SCAN", "starting_structure": "a calculated one, made by putting other elements into a structure from the Materials Project or the Crystallography Open Database, with its cell estimated from like compounds, by learned potentials and a fit to DFT's volumes"}, "values": {"refractive_index_at_long_wavelengths": 1.88, "electronic_permittivity": 3.55, "refractive_index_at_589_nm": 1.93, "abbe_number": 30, "onset_of_direct_absorption_at_1_per_μm_eV": 4.82, "onset_above_band_gap_eV": 0.58, "onset_of_direct_absorption_at_10_per_μm_eV": 5.41, "direct_absorption_at_589_nm_per_μm": 0, "efficiency_of_an_ideal_solar_cell_0.5_μm_thick_by_direct_absorption_percent": 0.0}, "ground_state": {"method": "r²SCAN", "program": "dft", "energy_above_hull_meV_per_atom": 0, "magnetic_order": "none"}, "notes_on_the_results": {"notes": ["Every transition is moved up by 0.95 eV, which without the coupling would make the least direct gap 4.56 eV, as in HSE06. The coupling narrows r²SCAN's least direct gap by 0.28 eV, to 3.32 eV, which the shift makes 4.27 eV. It narrows r²SCAN's band gap by 0.28 eV, and the same change turns the 4.52 eV in HSE06 into 4.24 eV.", "Direct absorption that is under 1 per μm, but can still matter in a thick piece, begins at the least direct gap of 4.27 eV.", "Up to 11 eV, the mean ε₂, smoothed by 0.1 eV, has a peak of 7.5 at 7.8 eV.", "Without the coupling, by the same functional and shift, absorption would reach 1 per μm at 4.84 eV, which is 0.32 eV above its band gap of 4.52 eV; the index at 589 nm would be 1.93; the Abbe number would be 30.3; a film's efficiency would be 0.0%."]}, "run_times": {"this_property": ["HSE06 single point (9 atoms, 4×4×4 k-mesh): 7 s on 16 vCPUs (AMD EPYC).", "r²SCAN+SOC single point with band energies (9 atoms, 4×4×4 k-mesh, with a search for the band edges over many further k-points): 19 s on 16 vCPUs (AMD EPYC).", "r²SCAN+SOC single point with independent-particle optics (9 atoms, 5×5×5 k-mesh, 30×30×30 k-mesh for the optics, 76 empty bands): 6.9 min on 16 vCPUs (AMD EPYC).", "r²SCAN single point with independent-particle optics (9 atoms, 5×5×5 k-mesh, 30×30×30 k-mesh for the optics, 38 empty bands): 68 s on 16 vCPUs (AMD EPYC).", "r²SCAN single point with independent-particle optics (9 atoms, 5×5×5 k-mesh, 38 empty bands, k·p interpolation between the k-points): 19 s on 4 vCPUs (AMD EPYC).", "Together these used 2.3 vCPU-hours."]}}